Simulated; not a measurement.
{"formula": "CrSb2", "space_group": "Pnnm", "property": "sound speeds, the Debye temperature, and rough estimates of the thermal conductivity", "method": {"name": "Christoffel's equation for sound, starting from the crystal as relaxed in SCAN", "program": "VASP 6.6.1", "run_in": "SCAN", "by_quantity": ["Debye temperature, longitudinal speed of sound, transverse speed of sound: SCAN, from the elastic constants"], "in_general": "The elastic constants, from strained cells in the ground state's own method, give the speeds and the Debye temperature. Cahill's model gives the conductivity of a glass, and Slack's formula a rough one for the crystal, with no scattering calculated and the anharmonicity guessed from Poisson's ratio. In our test on 51 measured crystals, with r²SCAN's elastic constants, Slack's was typically off by a factor of 2.6, either way. The ground state's own program gives the stresses. Our own scripts fit the elastic constants to them, and apply the published formulas."}, "structure": {"cell": {"a": 6.034, "b": 6.902, "c": 3.305}, "sites": [["Cr", "2a", 0, 0, 0], ["Sb", "4g", 0.178, 0.3637, 0]], "relaxed_in": "SCAN", "starting_structure": "a measured one from the Crystallography Open Database"}, "values": {"longitudinal_sound_speed_of_a_polycrystal_in_km/s": 4.31, "shear_sound_speed_of_a_polycrystal_in_km/s": 2.53, "Debye_mean_of_the_sound_speeds_in_km/s": 2.79, "highest_sound_speed_in_any_direction_in_km/s": 4.68, "lowest_sound_speed_in_any_direction_in_km/s": 2.01, "acoustic_impedance_of_a_polycrystal_in_MRayl": 30.7, "Debye_temperature_from_the_elastic_constants_in_K": 292, "least_lattice_thermal_conductivity_at_300_K_by_Cahill's_model_in_W/(m_K)": 0.61, "lattice_thermal_conductivity_at_300_K_by_Slack's_formula_in_W/(m_K)": null}, "notes_on_the_results": {"notes": ["Sound, from the elastic constants by VASP's SCAN: in a polycrystal 4.31 km/s lengthwise and 2.53 in shear, from a bulk modulus of 71.1 GPa, a shear modulus of 45.8 GPa and a density of 7.13 g/cm³. Its acoustic impedance is 30.7 MRayl.", "The three waves' speeds in km/s are 4.26, 2.98 and 2.75 along a; 4.59, 2.98 and 2.01 along b; 4.10, 2.75 and 2.01 along c. Over all directions they range from 2.01 to 4.68.", "Debye temperature: 292 K, from a mean speed of 2.79 km/s, which is over the single crystal's directions and weights the slowest waves most.", "Cahill's model gives 0.61 W/(m K) at 300 K for the conductivity that its lattice would have as a glass, which is roughly the least that it could have.", "In SCAN it is a metal, whose electrons carry and scatter heat, so Slack's estimate is left out."]}, "run_times": {"this_calculation": ["The learned potential PET-OMat, finite-difference Hessian to precondition DFT's relaxation, 9 runs (12 atoms): 7 to 10 s each on 4 vCPUs (Intel Xeon), summing to 81 s.", "VASP, SCAN relaxation in a fixed cell for the elastic constants, 9 runs (12 atoms, 504 k-points, spin-polarised): from 74 min (3 steps) to 7.3 h (5 steps) on 32 vCPUs, summing to 26 h.", "Together these used 820 vCPU-hours."]}}